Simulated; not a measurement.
{"formula": "HfTi2Ni9", "space_group": "P4/mmm", "property": "orbital make-up of the electronic states", "method": {"name": "r²SCAN, with Löwdin's projections of the states", "program": "our DFT code", "known_error": "In our tests on 61 crystals, our DFT code and VASP agreed within 0.05 eV on a centre and 1 point on a share nine times in ten, but another choice of orbitals often changes a share by 10 to 60% of itself, and typically moves a centre by 0.1 eV, or by 0.3 for an early metal's d and 0.7 for a metal's p."}, "notes": ["Our DFT code projects the states on free atoms' orbitals, made orthogonal by Löwdin's method, and our own script averages over energy, so counts and shares are approximate.", "A shell's centre is the mean energy of the middle 80% of its filled states, over all its element's atoms, and its marks are the means around their 10% and 90% points. Its count includes its share of the bonds, so a formally empty shell has one too.", "Energies are from the Fermi level, and states are counted down to −12 eV, or −17 for Hf 5d and Ti 3d. A shell may have gaps between its marks, so its centre is a mean and needn't be a level. Weight in a distant band can pull a mark far out, and the centre too.", "Densities of states are of both spins, and are converged to about 5%, except beside narrow peaks and in dips. Those at the Fermi level are averaged over about 0.1 eV, so beside a steep edge they take in its tail.", "The rest of the states lies in shells that aren't named, such as most elements' outer s, or in no orbital, as between the atoms. Most metals' empty p shells aren't projected on, so their neighbours' counts and shares take in part of that weight.", "These states are calculated without spin–orbit coupling, which would split Hf 5d."], "caution": "The crystal's structure or ground state is in some doubt; see the notes after the results.", "values": {"filled_shells": {"Hf 5d": {"electrons_per_atom": 3.3, "centre_eV": -4.02, "lower_mark_eV": -5.7, "upper_mark_eV": -1.9}, "Ti 3d": {"electrons_per_atom": 2.9, "centre_eV": -3.45, "lower_mark_eV": -5.3, "upper_mark_eV": -1.6}, "Ni 3d": {"electrons_per_atom": 8.8, "centre_eV": -2.8, "lower_mark_eV": -4.4, "upper_mark_eV": -1.5}}, "states_at_the_fermi_level_per_eV_per_atom": 0.16, "mean_states_per_eV_per_atom_in_ranges_from_the_fermi_level": {"−1.5 to 0 eV": 0.51, "−0.3 to 0 eV": 0.078, "0 to 0.3 eV": 0.96, "0 to 1.5 eV": 1.21}, "shares_at_the_fermi_level_percent": {"Ni 3d": 32, "Ti 3d": 27, "Hf 5d": 3, "the rest": 38}, "states_at_the_fermi_level_per_eV_per_atom_of_its_element": {"Hf 5d": 0.058, "Ti 3d": 0.27, "Ni 3d": 0.069}}, "structure": {"cell": {"a": 3.619, "c": 10.809}, "sites": [["Hf", "1a", 0, 0, 0], ["Ti", "2g", 0, 0, 0.3371], ["Ni", "1c", 0.5, 0.5, 0], ["Ni", "2e", 0, 0.5, 0.5], ["Ni", "2h", 0.5, 0.5, 0.3372], ["Ni", "4i", 0, 0.5, 0.1751]], "relaxed_in": "r²SCAN", "starting_structure": "a calculated one from the Alexandria database"}, "ground_state": {"method": "r²SCAN", "program": "our DFT code", "energy_above_hull_meV_per_atom": 27, "magnetic_order": "none"}, "notes_on_the_results": {"notes": ["Within 1.5 eV of the Fermi level the density of states, per eV and atom and averaged over about 0.1 eV, is highest (2.29) at +0.50 eV. It stays above half of that from +0.18 to +0.88 eV. Within 1.5 eV of the Fermi level it is lowest (0.039) at −0.40 eV.", "The remaining notes are on the crystal's structure and ground state.", "Another structure of this formula, one built by analogy in space group R-3m, lies 9 meV per atom below the crystal."]}, "run_times": {"this_property": ["Our DFT code, r²SCAN single point with density of states (12 atoms, 400 k-points, 1,944-point k-mesh for the density of states): 28 s on 16 vCPUs (AMD EPYC)."]}}